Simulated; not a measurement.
{"material": "HfO2 with La on 12.5% of the cation sites and compensating vacancies on 3.12% of the O sites, with the dopants filling adjacent cation planes in turn, normal to the polar phase's a axis, stress-free", "series": ["HfO2 with 4 La on cation sites and 2 anion vacancies, in a cell of 32 formula units, stress-free: the dopants' arrangement changes", "HfO2 with 4 X on cation sites and 2 anion vacancies, in a cell of 32 formula units, with the dopants filling adjacent cation planes in turn, normal to the polar phase's a axis, stress-free: the element X changes"], "method": "Plane-wave PAW DFT in our DFT code, with static nuclei, in a neutral periodic cell of 32 formula units, Hf28La4O62. Structures were searched with the learned potential PET-MAD, which also proposed the steps, and relaxed on r²SCAN+rVV10's forces at the k-point (¼, ¼, ¼). Values in r²SCAN, PBEsol and LDA are each relaxed again in that functional, on its own lattice, and HSE06's are single points on the r²SCAN+rVV10 structures. Energies, gaps and charges are taken on four k-points that include Γ, after a search for lower electronic states, which also tries spin in the main method, and in the others if the gap is narrow. A gap is between the last filled and the first empty level there, a defect's included. The smooth cutoff is centred at 570 eV, or 510 eV in HSE06. The cell's edges are free and its angles held. The polar phase's long axis is a, its polar and spacer layers alternate along b, and its polar axis is c. Space groups are those of the pure oxides. The starting state was tested for a plateau by relaxing its atoms further, towards 0.001 eV/Å, and then its cell if they moved, and any fall of over 0.5 meV per formula unit was kept. The reversed states and any minimum on a route weren't tested so. Coordinations are Hoppe's effective ones, with their weighted bond lengths. The dopants' and vacancies' sites aren't searched again in the reversed state, so it can differ in energy. Uniform reversal is a climbing elastic band on which the rows of anions along c are held in step, as is the ions' net shift along a and b. The atoms are otherwise free. A barrier is its top over the starting state. That top wasn't tested for a second unstable direction, so a lower way may lie beside it. The polarisation is half the charge that a reversal moves along c, by Berry phases. Those phases, and the images' and the reversed state's energies, are at (¼, ¼, ¼). The steepest slope is the field along c at which the band's own path would run downhill throughout. Nothing is relaxed in a field, so it only estimates the intrinsic coercive field. Real films switch by nuclei and moving walls, at lower fields. The free path holds no atoms, and its barrier depends on the cell's size. It was searched with PET-MAD, on which its way between the saddles rests. The other methods have only the saddle that is highest in the main one.", "known_errors": ["The checks against measurements give mean differences, for r²SCAN+rVV10 unless another method is named. Our marks were set beforehand. A value's is in brackets, and changes between compositions or stresses have to be within 50% of their size, with 80% going the right way.", "The polarisation by the tetragonal route, against spontaneous ones inferred from Y-doped HfO2 films: 12% off on 3 values (mark 20%). This met our marks.", "That polarisation, against √3 times the remanent one of (111) HfO2 films with Ce, Y or Zr: 2.1 times as large on 5 values (mark 20%); the changes are 46% off; 2 of 2 go the right way. This missed our marks. A remanent value counts only the part of a film that is polar and switches.", "The steepest slope of a uniform reversal's energy against its polarisation, on the route where it's least, against the coercive fields along c of (111) HfO2 films with Ce, Y or Zr: 7.7 times as large on 5 values (mark 50%). This missed our marks. Films switch by nuclei and moving walls.", "Barriers have no measured values. Other dopants weren't checked, nor the effects of vacancies or strain.", "VASP's r²SCAN+rVV10 differs by 4% on 22 barriers (of 74 meV per formula unit on average).", "In undoped crystals, on 24 barriers (of 106 meV per formula unit on average), the differences from the RPA are 5% for r²SCAN+rVV10, 7% for r²SCAN, 5% for PBEsol, 9% for LDA and 12% for HSE06.", "The free path is searched twice, the second time harder, and the lower sound one is kept. ", "Our DFT code warns that the Berry phases' mesh is coarse, but 2×2×4 k-points changed 15 polarisations by 0.3% at most.", "Another quasi-random arrangement of the dopants changed 48 uniform barriers by 11% on average, and 37 meV per formula unit at most."], "starting_state": {"r²SCAN+rVV10": {"a_b_c_A": [5.283, 5.108, 5.115], "volume_per_cation_site_A3": 34.51, "by_element": {"La": {"coordination": 6.7, "bond_A": 2.402, "bader_charge_e": 2.14}, "Hf": {"coordination": 6.5, "bond_A": 2.129, "bader_charge_e": 2.72}, "O": {"coordination": 3.2, "bond_A": 2.14, "bader_charge_e": -1.37}}, "mean_anion_shifts_from_fluorite_A": {"tetragonal_along_a": 0.294, "polar_along_c": 0.236, "antipolar_along_c": 0.24}}, "gap_eV": {"r²SCAN+rVV10": 4.19, "HSE06": 5.34}}, "uniform_reversal": {"by the tetragonal structure": {"motion": "The threefold oxygens go back through their fluorite sites, and the same layers end polar.", "no_band_to_a_reversed_state": "In r²SCAN+rVV10 the reversed state distorted past our own limits for counting it as that phase, or changed its variant. It ended 0.39 Å rms from the pure polar phase, with 8 atoms over 0.7 Å from its sites, and 29% of the way to the antipolar phase.", "r²SCAN+rVV10": {"tetragonal_minimum": "a distorted one, in which only 24% of the Hf and Zr that could have eight bonds keep them", "anions'_mean_travel_against_the_cations_A": 0.22, "effective_charge_of_an_anion_over_that_travel_e": -2.02, "images": {"charge_switched_uC_per_cm2": [0.0, 5.9, 12.6, 19.6, 26.4, 34.1, 40.0], "energy_meV_per_formula_unit": [0.0, 12.4, 35.0, 45.2, 34.1, 9.7, -3.4], "largest_force_left_eV_per_A": 0.04}}, "top": {"r²SCAN+rVV10": {"a_b_c_A": [5.254, 5.119, 5.129], "volume_per_cation_site_A3": 34.49, "by_element": {"La": {"coordination": 7.0, "bond_A": 2.409, "bader_charge_e": 2.14}, "Hf": {"coordination": 6.3, "bond_A": 2.126, "bader_charge_e": 2.73}, "O": {"coordination": 3.2, "bond_A": 2.14, "bader_charge_e": -1.37}}, "mean_anion_shifts_from_fluorite_A": {"tetragonal_along_a": 0.243, "polar_along_c": 0.116, "antipolar_along_c": 0.089}}, "gap_eV": {"r²SCAN+rVV10": 4.52, "HSE06": 5.67}}}, "with the layers changing roles": {"motion": "The spacer layers turn polar as the polar ones turn into spacers. Halfway is the Pbcn structure, or the tetragonal one where the antipolar shift vanishes.", "barrier_meV_per_formula_unit": {"r²SCAN+rVV10": 80.0, "r²SCAN": 70.7, "PBEsol": 73.2, "LDA": 78.8, "HSE06": 69.6}, "polarisation_uC_per_cm2": {"r²SCAN+rVV10": 43.7, "r²SCAN": 42.4, "PBEsol": 43.7, "LDA": 45.0}, "steepest_slope_as_a_field_there_and_back_MV_per_cm": {"r²SCAN+rVV10": [11.4, 8.6], "r²SCAN": [10.1, 7.1], "PBEsol": [10.0, 7.1], "LDA": [10.0, 8.0]}, "reversed_state's_energy_meV_per_formula_unit": {"r²SCAN+rVV10": 48.1, "r²SCAN": 45.9, "PBEsol": 47.3, "LDA": 52.5}, "antipolar_shift_near_halfway_A": {"r²SCAN+rVV10": 0.14, "r²SCAN": 0.15, "PBEsol": 0.13, "LDA": 0.08}, "r²SCAN+rVV10": {"anions'_mean_travel_against_the_cations_A": 0.497, "effective_charge_of_an_anion_over_that_travel_e": -1.96, "images": {"charge_switched_uC_per_cm2": [0.0, 6.0, 12.2, 20.3, 28.7, 37.2, 45.2, 51.8, 58.8, 64.0, 73.6, 81.5, 87.5], "energy_meV_per_formula_unit": [0.0, 7.4, 22.2, 38.2, 49.4, 58.0, 65.6, 71.8, 77.1, 80.1, 70.4, 55.8, 48.1], "largest_force_left_eV_per_A": 0.08}}, "top": {"r²SCAN+rVV10": {"a_b_c_A": [5.331, 5.126, 5.123], "volume_per_cation_site_A3": 35.0, "by_element": {"La": {"coordination": 6.5, "bond_A": 2.39, "bader_charge_e": 2.13}, "Hf": {"coordination": 6.2, "bond_A": 2.115, "bader_charge_e": 2.72}, "O": {"coordination": 3.1, "bond_A": 2.131, "bader_charge_e": -1.37}}, "mean_anion_shifts_from_fluorite_A": {"tetragonal_along_a": 0.3, "polar_along_c": -0.123, "antipolar_along_c": 0.181}}, "gap_eV": {"r²SCAN+rVV10": 4.37, "HSE06": 5.5}}}, "across the cation planes": {"motion": "The threefold oxygens go on through a plane of cations, by the Pbcm structure. That moves charge the opposite way to the other two routes.", "barrier_meV_per_formula_unit": {"r²SCAN+rVV10": 173.8, "r²SCAN": 180.7, "PBEsol": 171.9, "LDA": 171.6, "HSE06": 196.0}, "polarisation_uC_per_cm2": {"r²SCAN+rVV10": 62.1, "r²SCAN": 62.6, "PBEsol": 62.1, "LDA": 62.9}, "steepest_slope_as_a_field_there_and_back_MV_per_cm": {"r²SCAN+rVV10": [19.0, 19.1], "r²SCAN": [19.6, 19.7], "PBEsol": [18.9, 19.0], "LDA": [20.9, 21.1]}, "reversed_state's_energy_meV_per_formula_unit": {"r²SCAN+rVV10": 0.0, "r²SCAN": 0.0, "PBEsol": 0.0, "LDA": 0.0}, "r²SCAN+rVV10": {"anions'_mean_travel_against_the_cations_A": 0.683, "effective_charge_of_an_anion_over_that_travel_e": -2.02, "images": {"charge_switched_uC_per_cm2": [0.0, 7.3, 17.4, 30.7, 46.0, 62.2, 78.4, 93.8, 107.0, 117.0, 124.3], "energy_meV_per_formula_unit": [0.0, 10.1, 44.8, 98.9, 151.1, 173.5, 151.1, 98.8, 44.9, 10.2, 0.0], "largest_force_left_eV_per_A": 0.08}}, "top": {"r²SCAN+rVV10": {"a_b_c_A": [5.32, 5.052, 5.073], "volume_per_cation_site_A3": 34.09, "by_element": {"La": {"coordination": 6.6, "bond_A": 2.401, "bader_charge_e": 2.13}, "Hf": {"coordination": 5.9, "bond_A": 2.106, "bader_charge_e": 2.71}, "O": {"coordination": 2.9, "bond_A": 2.11, "bader_charge_e": -1.36}}, "mean_anion_shifts_from_fluorite_A": {"tetragonal_along_a": 0.319, "polar_along_c": 0.573, "antipolar_along_c": 0.573}}, "gap_eV": {"r²SCAN+rVV10": 3.87, "HSE06": 4.94}}}}, "easiest_uniform_route": {"r²SCAN+rVV10": "with the layers changing roles", "r²SCAN": "with the layers changing roles", "PBEsol": "with the layers changing roles", "LDA": "with the layers changing roles", "HSE06": "with the layers changing roles"}, "lowest_free_path_found": {"search": "PET-MAD relaxed 8 paths, towards 2 reversed states. The one that was kept, by its r²SCAN+rVV10 top, began as the route with the layers changing roles, taken as a moving front. It has 2 high summits in PET-MAD, of which r²SCAN+rVV10 refined 1.", "barrier_meV_per_formula_unit": {"r²SCAN+rVV10": 57.5, "r²SCAN": 52.0, "PBEsol": 52.7, "LDA": 58.0, "HSE06": 49.8}, "r²SCAN+rVV10": {"barrier_eV_per_cell": 1.84, "barrier_over_the_lowest_uniform_one": 0.72, "rows_of_oxygen_at_the_top": {"under a fifth of the way": 0, "on their way": 5, "over four fifths of the way": 11}}, "top": {"r²SCAN+rVV10": {"a_b_c_A": [5.304, 5.124, 5.136], "volume_per_cation_site_A3": 34.89, "by_element": {"La": {"coordination": 6.6, "bond_A": 2.395, "bader_charge_e": 2.14}, "Hf": {"coordination": 6.3, "bond_A": 2.119, "bader_charge_e": 2.72}, "O": {"coordination": 3.2, "bond_A": 2.134, "bader_charge_e": -1.37}}, "mean_anion_shifts_from_fluorite_A": {"tetragonal_along_a": 0.3, "polar_along_c": -0.166, "antipolar_along_c": 0.201}}, "gap_eV": {"r²SCAN+rVV10": 4.37, "HSE06": 5.5}}}, "changes": {"from": "HfO2 with La on 12.5% of the cation sites and compensating vacancies on 3.12% of the O sites, stress-free", "the barrier to uniform reversal across the cation planes, in meV per formula unit": {"r²SCAN+rVV10": -11.1, "r²SCAN": -7.9, "PBEsol": -6.3, "LDA": -13.5, "HSE06": -4.4, "methods_agree_on_the_sign": "yes", "note": "The other case's record lists a doubt on this."}, "the barrier on the lowest free path found, in meV per formula unit": {"r²SCAN+rVV10": -31.3, "r²SCAN": -34.8, "PBEsol": -31.8, "LDA": -34.1, "HSE06": -38.2, "methods_agree_on_the_sign": "yes", "note": "The other case's record lists a doubt on this. The two paths lead to different reversed states, by different routes, which the methods can rank differently."}, "the polarisation that reverses across the cation planes, in μC/cm²": {"r²SCAN+rVV10": -12.1, "r²SCAN": -12.3, "PBEsol": -12.4, "LDA": -12.1, "methods_agree_on_the_sign": "yes", "note": "The other case's record lists a doubt on this."}}, "r²SCAN+rVV10_structure_at_the_top_with_the_layers_changing_roles": {"cell_A": [[10.661, 0.0, 0.0], [0.0, 10.251, 0.0], [0.0, 0.0, 10.247]], "fractional_positions": {"La": "0.9965 0.9919 0.0217; 0.0051 0.9953 0.5401; 0.0015 0.2411 0.2837; 0.9864 0.7445 0.7722", "Hf": "0.9785 0.2566 0.7696; 0.0040 0.4829 0.0264; 0.0149 0.5005 0.5198; 0.9922 0.7443 0.2587; 0.2617 0.0210 0.2489; 0.2323 0.0085 0.7801; 0.2662 0.2699 0.0307; 0.2747 0.2491 0.5201; 0.2458 0.4995 0.2727; 0.2258 0.4851 0.7835; 0.2647 0.7541 0.0256; 0.2639 0.7272 0.5142; 0.5059 0.9901 0.0233; 0.5195 0.0100 0.5109; 0.4968 0.2603 0.2792; 0.4784 0.2588 0.7806; 0.5151 0.4939 0.0349; 0.5138 0.5058 0.5235; 0.4970 0.7591 0.2790; 0.4822 0.7476 0.7862; 0.7398 0.0065 0.2567; 0.7148 0.9834 0.7769; 0.7573 0.2529 0.0201; 0.7617 0.2515 0.5242; 0.7448 0.4856 0.2766; 0.7206 0.4932 0.7759; 0.7540 0.7490 0.0244; 0.7640 0.7406 0.5002", "O": "0.1616 0.1295 0.1226; 0.1331 0.0812 0.3810; 0.1805 0.1418 0.6392; 0.0574 0.0764 0.8223; 0.1255 0.3838 0.1489; 0.1585 0.3829 0.4132; 0.0797 0.3946 0.6691; 0.1347 0.3390 0.9017; 0.1720 0.6204 0.1312; 0.1119 0.6392 0.3865; 0.1661 0.6100 0.6293; 0.0841 0.5824 0.8814; 0.1280 0.8715 0.1878; 0.2026 0.8798 0.6212; 0.1510 0.8612 0.9031; 0.4042 0.1400 0.1275; 0.3624 0.1417 0.3738; 0.4238 0.1417 0.6206; 0.3227 0.1551 0.8735; 0.3699 0.3923 0.1585; 0.4058 0.3850 0.4053; 0.3409 0.3817 0.6561; 0.3847 0.3935 0.9086; 0.4272 0.6508 0.1171; 0.3579 0.6324 0.3652; 0.4132 0.6583 0.6152; 0.3231 0.6479 0.8662; 0.3676 0.8867 0.1415; 0.3906 0.8800 0.4082; 0.3847 0.8942 0.8824; 0.6457 0.1052 0.1122; 0.6007 0.1212 0.3674; 0.6732 0.1062 0.6186; 0.5665 0.1022 0.8674; 0.6140 0.3595 0.1526; 0.6443 0.3727 0.4058; 0.5835 0.3761 0.6551; 0.6303 0.3600 0.9026; 0.6694 0.5987 0.1243; 0.6030 0.6227 0.3810; 0.6596 0.6176 0.6274; 0.5692 0.5985 0.8742; 0.6072 0.8646 0.1503; 0.6484 0.8764 0.3993; 0.5535 0.8883 0.6622; 0.6200 0.8510 0.9053; 0.8723 0.1342 0.1296; 0.8365 0.1187 0.3823; 0.9347 0.1890 0.5897; 0.8166 0.1423 0.8542; 0.8576 0.3894 0.1480; 0.8879 0.3921 0.4126; 0.8282 0.3764 0.6677; 0.8898 0.3707 0.9107; 0.9252 0.6458 0.1040; 0.8480 0.6303 0.3534; 0.9057 0.6331 0.6009; 0.8187 0.6238 0.8809; 0.8491 0.8672 0.1582; 0.9143 0.8533 0.3987; 0.8168 0.8773 0.6391; 0.8512 0.8794 0.8950"}}, "notes_on_the_results": {"doubts": ["On the route across the cation planes, in r²SCAN+rVV10, r²SCAN, PBEsol and LDA, an atom ends on another site than its own, as when it fills a vacancy. That hop is part of the route's energies and of the charge that it moves."]}, "run_times": ["tighter r²SCAN+rVV10 relaxations of the phases in our DFT code, 4 runs (94 atoms): 72 to 86 s each on 8 vCPUs (AMD EPYC 9755).", "one route's r²SCAN+rVV10 relaxations and elastic bands in our DFT code, with starts and steps from PET-MAD, 3 runs (94 atoms): 1,052 to 1,347 s each on 8 vCPUs (AMD EPYC 9755).", "a search for paths with PET-MAD, and its r²SCAN+rVV10 saddles in our DFT code, 2 runs (94 atoms): 971 to 1,496 s each on 16 vCPUs (AMD EPYC 9755).", "r²SCAN+rVV10 single points in our DFT code, with a search for lower electronic states and Bader charges (94 atoms): 1,970 s on 8 vCPUs (AMD EPYC 9755).", "the phases, bands and saddle relaxed again in r²SCAN, in our DFT code, with steps from PET-MAD (94 atoms): 1,726 s on 8 vCPUs (AMD EPYC 9755).", "tighter r²SCAN relaxations of the phases in our DFT code (94 atoms): 425 s on 8 vCPUs (AMD EPYC 9755).", "r²SCAN single points in our DFT code, with a search for lower electronic states (94 atoms): 624 s on 8 vCPUs (AMD EPYC 9755).", "the phases, bands and saddle relaxed again in PBEsol, in our DFT code, with steps from PET-MAD (94 atoms): 1,504 s on 8 vCPUs (AMD EPYC 9755).", "tighter PBEsol relaxations of the phases in our DFT code (94 atoms): 305 s on 8 vCPUs (AMD EPYC 9755).", "PBEsol single points in our DFT code, with a search for lower electronic states (94 atoms): 252 s on 8 vCPUs (AMD EPYC 9755).", "the phases, bands and saddle relaxed again in LDA, in our DFT code, with steps from PET-MAD (94 atoms): 2,074 s on 8 vCPUs (AMD EPYC 9755).", "tighter LDA relaxations of the phases in our DFT code (94 atoms): 246 s on 8 vCPUs (AMD EPYC 9755).", "LDA single points in our DFT code, with a search for lower electronic states (94 atoms): 162 s on 8 vCPUs (AMD EPYC 9755).", "HSE06 single points in our DFT code, with a search for lower electronic states, 2 runs (94 atoms): 15 to 75 s each on one H100.", "r²SCAN+rVV10 single points in our DFT code, with a search for lower electronic states and Berry phases (94 atoms): 2,499 s on 8 vCPUs (Intel Xeon 6975P-C).", "r²SCAN single points in our DFT code, with a search for lower electronic states and Berry phases (94 atoms): 1,540 s on 8 vCPUs (AMD EPYC 9755).", "PBEsol single points in our DFT code, with a search for lower electronic states and Berry phases (94 atoms): 437 s on 8 vCPUs (AMD EPYC 9755).", "LDA single points in our DFT code, with a search for lower electronic states and Berry phases (94 atoms): 416 s on 8 vCPUs (AMD EPYC 9755)."]}